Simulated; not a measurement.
{"formula": "CoRhGa2", "space_group": "P4/mmm", "property": "magnetic moments under pressure", "method": {"name": "r²SCAN, from cells of slightly less and more volume with the shape and atoms relaxed, at 0 K", "program": "dft", "known_error": "In our tests of r²SCAN on three strongly magnetic metals, the net moment's fall with pressure was within 12% of the measured one in two of them, but three times too small in YFe₂, and in 29 crystals whose d ln m/d ln V was 1 or more, another meta-GGA found no magnetic order in half, and typically differed by a factor of two in the rest."}, "notes": ["The remaining notes are on the crystal's structure and ground state.", "r²SCAN puts the magnetic metals Cr, Fe and Co too low in energy beside many of their compounds, so one that has been made can seem unstable, most of all where that element is among its competing phases.", "r²SCAN can give a metal moments that are too large, or that the real one lacks, and can choose the wrong order."], "caution": "The crystal's structure or ground state is in some doubt; see the notes after the results.", "structure": {"cell": {"a": 2.926, "c": 5.914}, "sites": [["Co", "1a", 0, 0, 0], ["Rh", "1b", 0, 0, 0.5], ["Ga", "2h", 0.5, 0.5, 0.2363]], "relaxed_in": "r²SCAN", "starting_structure": "a calculated one from the Alexandria database"}, "values": {"log_moment_slope_with_log_volume": 2.46, "hydrostatic_bulk_modulus_GPa": 191}, "ground_state": {"method": "r²SCAN", "program": "dft", "energy_above_hull_meV_per_atom": 7, "magnetic_order": "antiferromagnetic"}, "notes_on_the_results": {"notes": ["With 2% less and more volume (steps of 0.02 in ln V), and the shape and atoms relaxed, in the same magnetic order, the pressure changes by +4.00 and −3.62 GPa, which is a bulk modulus of 191 GPa. Each 1% of volume changes a by 0.33% and c by 0.34%.", "The integral of the spin density's size, which is 0.31 μB per atom, changes by −4.87% when squeezed and by +4.97% when stretched, so d ln m/d ln V is 2.46.", "The remaining notes are on the crystal's structure and ground state.", "Learned potentials relaxed some other structures of this formula and put them higher, and DFT didn't calculate them, so one may still be lower.", "In its magnetic order, a distortion strains the crystal by up to 0.5%, which is averaged out in the structure that is given."]}, "run_times": {"this_property": ["r²SCAN relaxation in a fixed cell, 8 runs (8 atoms, 882 k-points, spin-polarised): from 11 s (1 step) to 20 s (3 steps) on 16 vCPUs (AMD EPYC), summing to 2.0 min."]}}